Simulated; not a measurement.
{"step": "Ru(EtCp)2* → Ru(cyclo[C(CHCH3)CHCHCHCH])(EtCp)* + H*", "covered_by": "NH*, 6 in the cell, or 3.8 a nm²", "abbreviations": {"EtCp": "ethylcyclopentadienyl, C7H9"}, "face": "Ru(0001)", "about": "Part of a network of reactions for the thermal atomic layer deposition of Ru on itself. The slab was cut from the crystal at rev-vdW-DF2's lattice (a = 2.711, c = 4.276 Å), and is 6.4 Å thick, with its lowest 50% of atoms held. In rev-vdW-DF2's tests of this slab with Cl, CO and an adatom, a finer k-mesh than the energies' moved an energy of adsorption by up to 0.01 eV (0.5%), a wider cell (where the site was the same) by 0.01 eV (0.6%), and more held layers by 0.07 eV (3.3%), where the percentages are of those energies' mean size.", "method": "Plane-wave PAW DFT in our DFT code. rev-vdW-DF2 made the structures and vibrations, from starts that learned potentials proposed, and r²SCAN+rVV10, optB88-vdW and RPBE are single points on those structures. optB88-vdW is close kin to rev-vdW-DF2, so their agreement shows little. RPBE has no dispersion, so it binds large fragments too weakly, to the slab and to each other. A star marks what is adsorbed. Energies are electronic, with no zero-point energy unless they say so. PET-MAD ran with D3 dispersion. The slab is Ru100, with its lowest 50 atoms held, in a cell of 1.59 nm² by 27.5 Å, with a dipole correction. Its k-mesh is 2×2 shifted for structures and 3×3 shifted for energies, which are extrapolated from a Gaussian smearing of 0.2 eV. Each energy had a search for lower electronic states. rev-vdW-DF2's also tested for a magnet, and the other methods have spin only where it found one. In a bond or a structure the slab's atoms are marked (s) and the layer's (l), and z is from the slab's highest atom under the layer alone. Atoms count as bonded within 1.22 times the sum of their covalent radii plus 0.1 Å, and hollows of different stacking aren't told apart. Wavenumbers are with the slab held still, so by the reduced mass the stretch of a bond to one of its atoms is too low, by up to about half where that atom is much the lighter. The layer is held still too, so the stretch of a heavy atom's bond to one of its light atoms can be several times too low. The layer's copies are spectators, and whatever the equation names is added to them. Every structure has that same count, which stay whole on the slab but are arranged anew, and its energy is taken against the layer alone, as its own search arranged it, which needn't be the lowest way. What is added can squeeze the spectators into the rest of a small cell, which can cost more than on a wide face at this coverage. Only a metal atom that is added, bare or in a complex, may bond to spectators, and not if one of its ligands is their like. Any other bond to one counts as another species, and so as another step. Whether such a layer would form, or last at a process's temperature, isn't tested here. Each reactant and product is at its lowest found, in a cell of its own with the whole layer. But Ru(EtCp)2* was sought by landing the free molecule, so a lower form may lie behind a barrier. A path may pass through such a form, and the values still count from the given one.", "the_layer_alone_in_rev-vdW-DF2": {"copies_by_their_bonds": {"N to 3 Ru": 6}}, "search": "The learned potential PET-MAD began 18 scans and 40 guesses with the bonds half made, tried tops in 64 further arrangements of the spectators, and refined the lowest. DFT tried 3 of its lowest paths, and a lower one may exist. Moves between sites, of the spectators too, are taken to be faster than the step.", "known_errors": ["Against 15 barriers of small molecules on Ru, Rh, Ir and NiAl, derived from measurements (three are those of functionals that match molecular beams, one of them RPBE), the mean absolute error was 0.41 eV (46% of the mean size) in rev-vdW-DF2, 0.50 (55%) in r²SCAN+rVV10, 0.35 (39%) in optB88-vdW and 0.16 (18%) in RPBE. On average rev-vdW-DF2 put the 7 from the gas 0.56 eV (77%) too low, the 5 splittings on the surface 0.29 eV (31%) too low and the 3 recombinations 0.28 eV (22%) too high. In rev-vdW-DF2, 29 differences between them of over 0.2 eV (0.87 on average) were 58% off, and 86% had the right sign. So rev-vdW-DF2 missed our pass mark (0.2 eV and 25%, with differences under 50% off and 85% right in sign). RPBE met it. Trends between faces are barely tested. No measured case had a halogen, a precursor or a large ligand, or was on Mo or a silicide.", "In all 26 whole reactions that were checked against tabulated enthalpies (of metal halides, carbonyls and RuO₄), all four methods put the way from the gaseous precursor to the film too far uphill, by a mean 1.6 to 1.9 eV a molecule (47% to 57% of the mean size). Their spread doesn't show this error, and how it's shared among the steps is unknown.", "That check is of clean faces. Among spectators only two values were checked, water's binding among O on Ru and CO's barrier to burning among O on Rh (with 0.44 of a layer, against the measured 0.5), and the mean absolute error was 0.18 eV (20% of the mean size) in rev-vdW-DF2, 0.33 (37%) in r²SCAN+rVV10, 0.18 (21%) in optB88-vdW and 0.27 (30%) in RPBE. These are too few for a pass.", "A lower arrangement may exist. A fragment that is no step's reactant has seldom had such a start.", "Of 161 random states and tops on covered faces, a search twice as long from another seed found one lower by over 0.1 eV for 29 (18%), by 1.12 eV at most, and only a higher one for 25. It found one for 1 of the 2 that had none.", "In 14 random cases with no spin in the narrower cells, VASP's r²SCAN+rVV10 gave the saddles' heights over their two ends within 0.008 eV of this program's on average (1.0% of their mean size), and 0.04 eV at worst."], "outcome": "The top is a saddle that was converged on DFT's forces, with a negative curvature along its mode. DFT relaxations from its two sides gave the structures before and after it. Those could stop at 0.05 eV/Å, so either may be a shelf and no true minimum.", "top_above_the_reactants_eV": {"covered": {"rev-vdW-DF2": 0.62, "r²SCAN+rVV10": 0.61, "optB88-vdW": 0.77, "RPBE": 0.82, "range": "0.21 eV, 30% of their mean size (0.16 eV without RPBE)"}, "clean": {"rev-vdW-DF2": 0.39, "r²SCAN+rVV10": 0.37, "optB88-vdW": 0.52, "RPBE": 0.7}}, "top_above_the_free_molecule_eV": {"covered": {"rev-vdW-DF2": -0.35, "r²SCAN+rVV10": -0.71, "optB88-vdW": -0.27, "RPBE": 2.04, "range": "2.75 eV, 326% of their mean size (0.44 eV without RPBE)", "signs": "differ, but only by RPBE's"}, "clean": {"rev-vdW-DF2": -1.06, "r²SCAN+rVV10": -1.46, "optB88-vdW": -0.93, "RPBE": 1.27}}, "rise_of_the_top_from_the_clean_face_eV": {"rev-vdW-DF2": 0.71, "r²SCAN+rVV10": 0.75, "optB88-vdW": 0.66, "RPBE": 0.77, "range": "0.11 eV, 15% of their mean size (0.09 eV without RPBE)", "signs": "agree"}, "rates": {"about": "By transition-state theory, at kT/h over the highest in free energy of the top and the two sides, with no tunnelling, diffusion or count of equivalent paths. Where two fragments meet, a constant is per site, and is to be multiplied by both coverages. The adsorbate's atoms vibrate harmonically on a rigid slab, with imaginary modes and those under 50 cm⁻¹ raised to that, which understates the entropy of what is loosely bound. They leave out the layer's own vibrations and the entropy of its arrangements. The products apart have no energy here, so no rise to them is counted.", "°C": [200, 300, 400], "forward": {"rev-vdW-DF2_zero_point_change_to_the_top_eV": -0.15, "rev-vdW-DF2_prefactor_over_the_top_at_300_°C_per_s": "3.1e+12", "log10_rate_constant_per_s": {"rev-vdW-DF2": [7.4, 8.4, 9.1], "r²SCAN+rVV10": [7.5, 8.5, 9.1], "optB88-vdW": [5.8, 7.0, 7.9], "RPBE": [5.3, 6.6, 7.5], "range": [2.2, 1.9, 1.6], "range_without_RPBE": [1.7, 1.5, 1.2]}}, "from_the_gas": {"about": "Of an ideal gas that is trapped at every collision, and then either leaves or takes this step, on 15 sites a nm². It assumes a free way to where the path begins, which may be a ready hole in the layer, so the real chance may be orders of magnitude lower.", "collisions_per_site_and_s_at_10_Pa": [4800.0, 4300.0, 4000.0], "log10_chance_per_collision_if_the_way_in_is_free": {"rev-vdW-DF2": [-0.3, -0.8, -1.3], "r²SCAN+rVV10": [0.0, 0.0, 0.0], "optB88-vdW": [-0.9, -1.5, -1.9], "RPBE": [-25.5, -21.8, -19.2], "range": [25.5, 21.8, 19.2], "range_without_RPBE": [0.9, 1.5, 1.9]}}}, "in_rev-vdW-DF2": {"apart": {"Ru(EtCp)2*": "C to 1 Ru (×3); H to 1 Ru"}, "along_the_path": {"before": {"eV_against_the_top_on_the_structures_mesh": -0.46, "parting_C22–H24_Å": 1.12, "bonded": "C to 1 Ru (×3)"}, "top": {"eV_against_the_top_on_the_structures_mesh": 0.0, "parting_C22–H24_Å": 1.44, "bonded": "C to 1 Ru (×3); H to 1 Ru"}, "after": {"eV_against_the_top_on_the_structures_mesh": -0.66, "parting_C22–H24_Å": 2.34, "bonded": "C to 1 Ru (×5); H to 3 Ru"}}, "at_the_top": {"bonds_to_the_slab_Å": {"C22–Ru(s)": [2.37], "H24–Ru(s)": [1.69], "C26–Ru(s)": [2.39], "C32–Ru(s)": [2.34]}, "own_bonds_Å": {"C2–C6": 1.53, "Ru1–C9": 2.18, "C6–C9": 1.5, "Ru1–C10": 2.18, "C9–C10": 1.44, "Ru1–C12": 2.18, "C10–C12": 1.44, "Ru1–C14": 2.18, "C12–C14": 1.43, "Ru1–C16": 2.17, "C9–C16": 1.44, "C14–C16": 1.44, "C18–C22": 1.52, "Ru1–C25": 2.27, "C22–C25": 1.48, "Ru1–C26": 2.23, "C25–C26": 1.47, "Ru1–C28": 2.21, "C26–C28": 1.46, "Ru1–C30": 2.19, "C28–C30": 1.46, "Ru1–C32": 2.2, "C25–C32": 1.47, "C30–C32": 1.47}, "bader_charge_e": -0.16, "bader_charges_e": {"Ru1": 0.61, "C2": 0.03, "C6": 0.08, "C9": -0.08, "C10": -0.12, "C12": -0.1, "C14": -0.1, "C16": -0.11, "C18": 0.02, "C22": -0.07, "C25": -0.1, "C26": -0.2, "C28": -0.17, "C30": -0.17, "C32": -0.21}, "work_function_eV": {"the_layer_alone": 4.18, "with_it": 3.3}, "wavenumbers_cm-1": "858i 28 35 41 58 70 83 88 103 130 162 170 183 219 222 252 261 311 345 358 371 385 412 427 442 454 475 512 571 579 583 611 620 711 723 747 769 772 794 802 804 814 833 850 866 887 939 956 964 967 1003 1007 1022 1027 1029 1040 1042 1060 1109 1138 1186 1189 1213 1239 1251 1282 1291 1301 1322 1346 1349 1359 1366 1375 1379 1417 1423 1425 1441 1450 1457 1816 2893 2907 2943 2947 2948 2964 2992 3008 3017 3092 3101 3119 3122 3127 3127 3136 3144", "to_the_nearest_spectators_Å": ["H23–N(l) 2.81", "H24–N(l) 3.37", "H27–N(l) 3.49"], "structure_Å": "Ru1 0.00 0.00 4.05; C2 -3.02 -2.13 5.06; H3 -2.64 -2.18 4.03; H4 -4.10 -2.34 5.03; H5 -2.54 -2.94 5.63; C6 -2.76 -0.76 5.69; H7 -3.31 0.02 5.14; H8 -3.17 -0.75 6.72; C9 -1.31 -0.37 5.75; C10 -0.17 -1.24 5.83; H11 -0.20 -2.33 5.83; C12 1.01 -0.44 5.93; H13 2.04 -0.81 6.00; C14 0.62 0.94 5.92; H15 1.28 1.80 5.99; C16 -0.81 0.98 5.81; H17 -1.43 1.88 5.78; C18 1.39 -3.28 3.03; H19 1.36 -4.38 3.06; H20 2.33 -3.00 2.52; H21 1.42 -2.88 4.06; C22 0.17 -2.73 2.28; H23 -0.77 -3.07 2.75; H24 0.07 -3.81 1.33; C25 0.14 -1.26 2.18; C26 1.27 -0.34 2.25; H27 2.30 -0.62 2.45; C28 0.77 1.04 2.27; H29 1.38 1.93 2.42; C30 -0.68 0.98 2.22; H31 -1.36 1.82 2.33; C32 -1.08 -0.43 2.18; H33 -2.09 -0.80 2.33; Ru(s) 0.13 -2.87 -0.08; Ru(s) 1.49 -0.53 -0.12; Ru(s) -1.30 -0.53 -0.14; N(l) -2.70 -4.37 1.18; N(l) -1.25 -6.90 1.16; N(l) 5.44 0.25 1.18"}}, "notes": ["In RPBE the reactant lies above the free molecule at this structure, so barriers and rates from that state mean little there."], "doubts": ["The barrier to getting through the layer from the gas has no estimate here, and may be what limits this step."], "run_times": ["a search for a fragment's layers with the learned potential PET-MAD (162 atoms): 2,599 s on 16 vCPUs (AMD EPYC).", "anneals by molecular dynamics, and relaxations with a learned potential, and not DFT (112 atoms): 93 s on one shared H100.", "relaxations with a learned potential, and not DFT (112 atoms): 1 s on one shared H100.", "rev-vdW-DF2 relaxation of a slab in our DFT code, 4 runs (112 atoms): 84 to 139 s each on 16 vCPUs (AMD EPYC).", "rev-vdW-DF2 single point on a slab in our DFT code, with a search for lower electronic states, 3 runs (112 atoms): 53 to 820 s each on 16 vCPUs (AMD EPYC).", "a search for a fragment's poses with the learned potential PET-MAD (133 atoms): 593 s on 16 vCPUs (AMD EPYC).", "a search for a step's saddles with the learned potential PET-MAD, 2 runs (133 to 145 atoms): 1,042 to 1,341 s each on 16 vCPUs (AMD EPYC).", "a search for a fragment's poses among spectators with the learned potential PET-MAD (145 atoms): 548 s on 16 vCPUs (AMD EPYC).", "rev-vdW-DF2 search for a saddle and its ends in our DFT code, with the learned potential PET-MAD choosing the steps (145 atoms): 3,120 s on 16 vCPUs (AMD EPYC).", "r²SCAN+rVV10 single point on a slab in our DFT code, with a search for lower electronic states, 2 runs (112 to 145 atoms): 317 to 547 s each on 16 vCPUs (AMD EPYC).", "optB88-vdW single point on a slab in our DFT code, with a search for lower electronic states, 2 runs (112 to 145 atoms): 142 to 226 s each on 16 vCPUs (AMD EPYC).", "RPBE single point on a slab in our DFT code, with a search for lower electronic states, 2 runs (112 to 145 atoms): 80 to 149 s each on 16 vCPUs (AMD EPYC).", "a run of our DFT code that needed more memory (145 atoms): 566 s on 16 vCPUs (AMD EPYC).", "rev-vdW-DF2 single point on a slab in our DFT code, with a search for lower electronic states (145 atoms): 716 s on 32 vCPUs (AMD EPYC).", "rev-vdW-DF2 force constants of an adsorbate by finite differences in our DFT code, 6 runs (145 atoms): 1,486 to 2,000 s each on 16 vCPUs (AMD EPYC)."]}